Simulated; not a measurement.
{"formula": "Ti3MoC3", "space_group": "Cmcm", "property": "optical response and colour of a metal", "method": {"name": "r²SCAN", "program": "dft", "known_error": "In our tests on 21 metals, its reflectance near 633 nm missed the measured one by 4 percentage points in the median, but by 19 to 28 in copper, TiN and AuAl₂, and in an earlier test by 38 in VN."}, "notes": ["The spectrum is that of independent particles, without local fields or spin–orbit coupling. The free electrons' damping isn't calculated, but taken as 0.1 eV. The transitions between bands are smeared by 0.1 eV, and their lifetimes, which would smooth peaks and dips, are left out.", "A reflectance is a flat surface's at normal incidence, and the colour is that of its mirror reflection in daylight. They and ε are means over polarisations. The film is free-standing and has that mean ε, and the sunlight is AM1.5G. The sphere is far smaller than the wavelength, and a value for a range is a mean over photon energy. The dip is the lowest clear local minimum from 390 to 750 nm, and its place is only rough.", "The lowest plasmon is taken as the first energy at which ε₁ rises through zero with an ε₂ under 2, or under 5 if that zero is sharp. The strongest peak of energy loss can lie far higher. Over 8 eV ε₁ often grazes zero, so the plasmon can be many eV wide, and another zero could have counted. Its energy hasn't been tested against measurement."], "structure": {"cell": {"a": 8.65, "b": 8.43, "c": 4.321}, "sites": [["Ti", "4c", 0, 0.1199, 0.25], ["Ti", "8g", 0.2382, 0.8721, 0.25], ["Mo", "4c", 0, 0.6051, 0.25], ["C", "4c", 0, 0.8675, 0.25], ["C", "8g", 0.2501, 0.625, 0.25]], "relaxed_in": "r²SCAN", "starting_structure": "a calculated one from the Alexandria database"}, "values": {"unscreened_plasma_energy_of_free_electrons_eV": 2.97, "least_unscreened_plasma_energy_over_polarisations_eV": 2.71, "polarisation_of_plasmon_and_onset": "along b", "lowest_plasmon_eV": 22.94, "interband_onset_eV": null, "reflectance_percent": {"450 nm": 46, "550 nm": 48, "633 nm": 50, "650 nm": 50}, "permittivity_at_633_nm": {"ε1": 4.9, "ε2": 19}, "dip_in_reflectance": {"wavelength_nm": 420, "reflectance_percent": 45}, "interband_ε2": {"0.5 eV": 59, "0.75 eV": 44, "1 eV": 31, "1.25 eV": 29, "1.5 eV": 23, "2 eV": 19, "3 eV": 16, "5 eV": 10}, "colour_CIELAB": {"L*": 75, "a*": 1, "b*": 2, "C*": 3}, "sunlight_absorbed_by_an_opaque_piece_percent": 46, "daylight_through_a_10_nm_film_percent": 25, "width_of_hyperbolic_range_eV": 0.0, "absorption_of_a_small_sphere_in_water_um2_per_um3": {"400 to 700 nm": 12, "700 to 1350 nm": 5.4}, "mean_interband_ε2_from_800_to_2500_nm": 36}, "ground_state": {"method": "r²SCAN", "program": "dft", "energy_above_hull_meV_per_atom": 81, "magnetic_order": "none"}, "notes_on_the_results": {"notes": ["The free electrons' plasma energy is 2.97 eV (2.7 along a, 3.3 along b and 2.8 along c). The plasmon is given for light polarised along b, where the crystal conducts best. That polarisation's ε₁ first rises through zero at 1.55 eV, but with an ε₂ of 20 that is too damped to count as a plasmon. The lowest zero that is sharp, or has little loss, is the plasmon at 22.94 eV.", "For light polarised along b, the ε₂ of the transitions between bands is already over 1 at 0.3 eV, the lowest energy that is looked at, so no onset is given. A clear window, in which it stays under 1 just above the plasmon, is looked for only where the plasmon lies under 5 eV.", "At 633 nm, depending on the polarisation, it reflects 48% along a, 48% along b and 53% along c, a contrast of 5 points.", "The absorption of a small sphere of it in water has no strong, clear peak between 0.5 and 5 eV, but rises to 48 μm² per μm³ by 5 eV. The sphere's plasmon needs ε₁ near −3.5 and a small ε₂.", "From 0.58 eV to 1.55 eV, ε₁ is negative for one polarisation and positive for another, and that is the widest of several such stretches. But to count as hyperbolic it has to be larger in size than ε₂ in both, and no such range is 0.05 eV wide. Within that stretch it comes nearest at 0.83 eV, where ε is −8.8 + 42i along a, −7.1 + 47i along b and 7.5 + 35i along c."]}, "run_times": {"this_property": ["r²SCAN single point with independent-particle optics (14 atoms, 350 k-points, 92 empty bands): 64 min on 4 vCPUs (AMD EPYC)."]}}